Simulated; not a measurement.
{"formula": "KTl2Sb", "space_group": "Cmcm", "property": "orbital make-up of the electronic states", "method": {"name": "r²SCAN+rVV10, with Löwdin's projections of the states", "program": "our DFT code", "known_error": "In our tests on 61 crystals, our DFT code and VASP agreed within 0.05 eV on a centre and 1 point on a share nine times in ten, but another choice of orbitals often changes a share by 10 to 60% of itself, and typically moves a centre by 0.1 eV, or by 0.3 for an early metal's d and 0.7 for a metal's p."}, "notes": ["Our DFT code projects the states on free atoms' orbitals, made orthogonal by Löwdin's method, and our own script averages over energy, so counts and shares are approximate.", "A shell's centre is the mean energy of the middle 80% of its filled states, over all its element's atoms, and its marks are the means around their 10% and 90% points. Its count includes its share of the bonds, so a formally empty shell has one too.", "Energies are from the Fermi level, and states are counted down to −17 eV. A shell may have gaps between its marks, so its centre is a mean and needn't be a level. Weight in a distant band can pull a mark far out, and the centre too.", "Densities of states are of both spins, and are converged to about 5%, except beside narrow peaks and in dips. Those at the Fermi level are averaged over about 0.1 eV, so beside a steep edge they take in its tail.", "The empty d shell of K isn't projected on, though those of Ca, Sr and Ba are. So the other atoms' figures take in part of that weight, and can read up to about a fifth higher than they would beside one of those three.", "The rest of the states lies in shells that aren't named, such as most elements' outer s, or in no orbital, as between the atoms. Most metals' empty p shells aren't projected on, so their neighbours' counts and shares take in part of that weight.", "These states are calculated without spin–orbit coupling, which would split Sb 5p and Tl 6p."], "caution": "The crystal's structure or ground state is in some doubt; see the notes after the results.", "values": {"filled_shells": {"K 3p": {"electrons_per_atom": 6.0, "centre_eV": -15.49, "lower_mark_eV": -15.5, "upper_mark_eV": -15.5}, "Tl 6s": {"electrons_per_atom": 1.7, "centre_eV": -6.18, "lower_mark_eV": -8.4, "upper_mark_eV": -2.4}, "Tl 6p": {"electrons_per_atom": 1.6, "centre_eV": -3.26, "lower_mark_eV": null, "upper_mark_eV": -0.9}, "Sb 5s": {"electrons_per_atom": 1.6, "centre_eV": -8.99, "lower_mark_eV": -10.9, "upper_mark_eV": -5.0}, "Sb 5p": {"electrons_per_atom": 3.6, "centre_eV": -2.45, "lower_mark_eV": -6.6, "upper_mark_eV": -0.8}}, "states_at_the_fermi_level_per_eV_per_atom": 0.19, "mean_states_per_eV_per_atom_in_ranges_from_the_fermi_level": {"−1.5 to 0 eV": 0.3, "−0.3 to 0 eV": 0.19, "0 to 0.3 eV": 0.33, "0 to 1.5 eV": 0.51}, "shares_at_the_fermi_level_percent": {"Tl 6p": 56, "Sb 5p": 19, "Tl 6s": 12, "Sb 5s": 6, "the rest": 7}, "states_at_the_fermi_level_per_eV_per_atom_of_its_element": {"Tl 6s": 0.048, "Tl 6p": 0.21, "Sb 5s": 0.048, "Sb 5p": 0.15}}, "structure": {"cell": {"a": 4.795, "b": 12.356, "c": 9.104}, "sites": [["K", "4c", 0, 0.0706, 0.25], ["Tl", "8f", 0, 0.3657, 0.0467], ["Sb", "4c", 0, 0.7848, 0.25]], "relaxed_in": "r²SCAN+rVV10", "starting_structure": "a calculated one from the Open Quantum Materials Database"}, "ground_state": {"method": "r²SCAN+rVV10", "program": "our DFT code", "energy_above_hull_meV_per_atom": 20, "magnetic_order": "none"}, "notes_on_the_results": {"notes": ["Part of Tl 6p lies far down, among the s bands, which pull its lower mark down to −9.3 eV, so that isn't given as a value.", "Within 1.5 eV of the Fermi level the density of states, per eV and atom and averaged over about 0.1 eV, is highest (0.65) at +1.05 eV. Within 1.5 eV of the Fermi level it is lowest (0.16) at −0.05 eV.", "The remaining notes are on the crystal's structure and ground state.", "Learned potentials relaxed some other structures of this formula and put them higher, and DFT didn't calculate them, so one may still be lower."]}, "run_times": {"this_property": ["Our DFT code, r²SCAN+rVV10 single point with density of states (8 atoms, 256 k-points, 1,800-point k-mesh for the density of states): 35 s on 16 vCPUs (Intel Xeon)."]}}